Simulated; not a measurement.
{"formula": "CrPd6Sn", "space_group": "P4/mmm", "property": "Bader charges", "method": {"name": "r²SCAN, with Bader's analysis of the density", "program": "our DFT code", "known_error": "In our tests on over 100 crystals, our DFT code's and VASP's mean charges of an element differed by 0.01 e in the median, and by about 0.3 e at most, in perchlorates, where our DFT code's match a calculation with all the electrons."}, "notes": ["A Bader charge is not an oxidation state: in a salt it's usually smaller, and in an alloy it also counts how the atoms share the space.", "Our own script averages the atoms' charges, and gives any maximum of the density on a bond between two like atoms of a non-metal or metalloid to those atoms.", "Electrons between the atoms, as in an electride, count as an atom's unless the density has a maximum there.", "The values leave out spin–orbit coupling.", "The remaining notes are on the crystal's structure and ground state.", "r²SCAN puts the magnetic metals Cr, Fe and Co too low in energy beside many of their compounds, so one that has been made can seem unstable, most of all where that element is among its competing phases.", "r²SCAN can give a metal moments that are too large, or that the real one lacks, and can choose the wrong order."], "values": {"mean_charges_e": {"Cr": 1.02, "Pd": -0.32, "Sn": 0.88}, "mean_basin_volumes_Å3": {"Cr": 10.9, "Pd": 16.2, "Sn": 15.3}}, "structure": {"cell": {"a": 3.968, "c": 7.826}, "sites": [["Cr", "1a", 0, 0, 0], ["Pd", "1c", 0.5, 0.5, 0], ["Pd", "1d", 0.5, 0.5, 0.5], ["Pd", "4i", 0, 0.5, 0.2442], ["Sn", "1b", 0, 0, 0.5]], "relaxed_in": "r²SCAN", "starting_structure": "a calculated one from the Alexandria database"}, "ground_state": {"method": "r²SCAN", "program": "our DFT code", "energy_above_hull_meV_per_atom": 21, "magnetic_order": "antiferromagnetic"}, "run_times": {"this_property": ["Our DFT code, r²SCAN single point with Bader charges (16 atoms, 392 k-points, spin-polarised): 64 s on 16 vCPUs (AMD EPYC)."]}}